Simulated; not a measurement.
{"formula": "VNiSb", "space_group": "P4/nmm", "property": "relaxed structure and formation energy", "method": {"name": "r²SCAN", "program": "dft", "known_error": "On magnetic metals in our tests, it missed measured formation enthalpies by 0.08 eV per atom and volumes by 2% on average. Its competing phases and elements may have used any of our builds. Put on one zero, their energies agreed within 0.13 meV per atom in nine of ten, but about one magnetic run in fifty ended in another state."}, "notes": ["A learned potential took the relaxation's first steps, and DFT finished it. No distortion of lower symmetry was looked for, except any that an order of spins or orbitals brings, so the crystal may be unstable against one.", "The values with spin–orbit coupling rest on a further run, with no atom moved and the spins started along c. All the others leave it out.", "The hull is built from a list of measured and predicted phases of these elements, in the same method. Most of those were relaxed by a learned potential and then loosely by DFT, which in a few left the potential's cell as it was.", "In our tests the cohesive energies of 22 transition metals missed by 0.4 eV per atom on average, and a compound carries its elements' errors in proportion.", "The states at the Fermi level are averaged over about 0.1 eV.", "The formation energy is relative to bcc V, ferromagnetic fcc Ni and rhombohedral Sb.", "r²SCAN can give a metal moments that are too large, or that the real one lacks, and can choose the wrong order."], "structure": {"origin_choice": 2, "cell": {"a": 3.774, "c": 6.558}, "sites": [["V", "2a", 0.75, 0.25, 0], ["Ni", "2c", 0.25, 0.25, 0.2831], ["Sb", "2c", 0.25, 0.25, 0.6797]], "relaxed_in": "r²SCAN", "before_relaxation": {"source": "a calculated one from the Alexandria database", "space_group": "P4/nmm", "origin_choice": 2, "cell": {"a": 3.775, "c": 6.578}, "sites": [["V", "2a", 0.75, 0.25, 0], ["Ni", "2c", 0.25, 0.25, 0.2765], ["Sb", "2c", 0.25, 0.25, 0.6776]]}}, "values": {"formation_energy_eV_per_atom": -0.254, "energy_above_hull_meV_per_atom": 6, "cohesive_energy_eV_per_atom": 4.21, "band_gap_eV": 0.0, "states_at_fermi_level_per_eV_per_atom": 0.52, "unenhanced_sommerfeld_coefficient_mJ_per_K2_per_mol_of_atoms": 1.22, "density_g_per_cm3": 8.23, "volume_Å3_per_atom": 15.57, "magnetic_order": "antiferromagnetic", "kind_of_order_is_decided_in_this_method": true, "net_moment_μB_per_formula_unit": 0.0, "formation_energy_with_spin_orbit_eV_per_atom": -0.251, "band_gap_with_spin_orbit_eV": 0.0, "states_at_fermi_level_with_spin_orbit_per_eV_per_atom": 0.51, "dimensions_of_bonding": 3, "is_polar": false, "nearest_neighbours_Å": {"Ni–Sb": 2.6, "V–Ni": 2.65}, "neighbours": {"V": "4 Ni at 2.65 Å, 4 V at 2.67 Å and 4 Sb at 2.82 Å [cuboctahedron]", "Ni": "5 Sb (1 at 2.60 and 4 at 2.68 Å) and 4 V at 2.65 Å", "Sb": "5 Ni (1 at 2.60 and 4 at 2.68 Å) and 4 V at 2.82 Å"}, "shortest_distances_of_other_pairs_Å": {"Sb–Sb": 3.56, "Ni–Ni": 3.77}, "lowest_mixture_of_other_formulas": [{"formula": "NiSb", "space_group": "P6_3/mmc", "share_of_atoms": 0.467, "formation_energy_eV_per_atom": -0.255, "structure_is_from": "the Materials Project"}, {"formula": "V3Sb", "space_group": "Pm-3n", "share_of_atoms": 0.4, "formation_energy_eV_per_atom": -0.278, "structure_is_from": "the Materials Project"}, {"formula": "VNi3", "space_group": "I4/mmm", "share_of_atoms": 0.133, "formation_energy_eV_per_atom": -0.223, "structure_is_from": "the Materials Project"}], "energy_above_that_mixture_meV_per_atom": 6}, "notes_on_the_results": {"notes": ["Another structure of this formula, one from the Materials Project in space group F-43m, lies 31 meV per atom above the crystal."]}, "run_times": {"relaxation_and_ground_state": ["The learned potential PET-OMat, first guess at the structure, which DFT may not use (6 atoms): 12 s on 4 vCPUs (AMD EPYC).", "r²SCAN single point, 11 runs: from 6 s (6 atoms, 100 k-points, spin-polarised) to 24 s (12 atoms, 256 k-points, spin-polarised, light settings) on 4 vCPUs (AMD EPYC), summing to 2.5 min.", "r²SCAN single point, 5 runs (12 atoms, spin-polarised): from 11 s (256 k-points, light settings) to 16 s (486 k-points) on 16 vCPUs, summing to 69 s.", "r²SCAN relaxation, 7 runs (spin-polarised): from 10 s (6 atoms, 392 k-points, 5 steps) to 25 s (12 atoms, 486 k-points, 4 steps) on 16 vCPUs (AMD EPYC), summing to 2.0 min.", "r²SCAN single point with band energies (12 atoms, 486 k-points, bands at 126 k-points, spin-polarised): 26 s on 16 vCPUs (AMD EPYC).", "r²SCAN single point with density of states (12 atoms, 128 k-points, 1,024-point k-mesh for the density of states, spin-polarised): 17 s on 16 vCPUs (AMD EPYC).", "r²SCAN+SOC single point with density of states (12 atoms, 128 k-points, 1,024-point k-mesh for the density of states): 48 s on 16 vCPUs (AMD EPYC).", "Together these used 85 vCPU-minutes."]}}